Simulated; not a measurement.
{"formula": "PdO2", "space_group": "R-3m", "property": "relaxed structure and formation energy", "method": {"name": "r²SCAN+rVV10", "program": "dft", "known_error": "On layered crystals in our tests, it missed measured formation enthalpies by 0.08 eV per atom and volumes by 1.9% on average. Its competing phases and elements may have used any of our builds. Put on one zero, their energies agreed within 0.13 meV per atom in nine of ten, but about one magnetic run in fifty ended in another state."}, "notes": ["A learned potential took the relaxation's first steps, and DFT finished it. No distortion of lower symmetry was looked for, except any that an order of spins or orbitals brings, so the crystal may be unstable against one.", "The hull is built from a list of measured and predicted phases of these elements, in the same method. Most of those were relaxed by a learned potential and then loosely by DFT, which in a few left the potential's cell as it was.", "In our tests the cohesive energies of 22 transition metals missed by 0.4 eV per atom on average, and a compound carries its elements' errors in proportion.", "The formation energy is relative to fcc Pd (ferromagnetic in r²SCAN+rVV10, unlike the real metal; the moments lower that metal by about 10 meV per Pd atom) and O₂ molecules.", "In our tests on compounds of Rh, Ir, Pd, Pt or Au with oxygen or a halogen, the gap in r²SCAN+rVV10 was typically 30 to 50% narrower than HSE06's, which may itself be too wide."], "caution": "Some of these results are doubtful; see the notes after them.", "structure": {"cell": {"a": 3.036, "c": 14.631}, "sites": [["Pd", "3a", 0, 0, 0], ["O", "6c", 0, 0, 0.4002]], "relaxed_in": "r²SCAN+rVV10", "before_relaxation": {"source": "a calculated one from the Alexandria database", "space_group": "R-3m", "cell": {"a": 3.102, "c": 15.924}, "sites": [["Pd", "3a", 0, 0, 0], ["O", "6c", 0, 0, 0.3951]]}}, "values": {"formation_energy_eV_per_atom": -0.438, "energy_above_hull_meV_per_atom": 68, "cohesive_energy_eV_per_atom": 3.82, "band_gap_eV": 1.35, "gap_is_direct": false, "least_direct_gap_eV": 1.82, "density_g_per_cm3": 5.9, "volume_Å3_per_atom": 12.98, "magnetic_order": "none", "dimensions_of_bonding": 2, "is_polar": false, "nearest_neighbours_Å": {"Pd–O": 2.01}, "neighbours": {"Pd": "6 O at 2.01 Å [PdO₆ octahedron, angles 82 to 98°]", "O": "3 Pd at 2.01 Å"}, "shortest_distances_of_other_pairs_Å": {"Pd–Pd": 3.04}, "lowest_mixture_of_other_formulas": [{"formula": "Pd2O3", "space_group": "Cmmm", "share_of_atoms": 0.833, "formation_energy_eV_per_atom": -0.553, "structure_is_from": "OQMD"}, {"formula": "O2", "space_group": "C2/m", "share_of_atoms": 0.167, "formation_energy_eV_per_atom": -0.068, "structure_is_from": "the Materials Project"}], "energy_above_that_mixture_meV_per_atom": 34}, "measured": ["Measured on PdO2 (rutile, P42/mnm): density 7.44 g/cm³ (powder, pycnometric)."], "notes_on_the_results": {"notes": ["In a separate calculation of its elastic constants at 0 K, a strain lowered the structure's energy, so it came out mechanically unstable. These values are for it undistorted.", "Through its 6 O, Pd shares edges with 6 Pd.", "The strongest bonds, judged by their lengths, form layers, and the shortest contact between those is O–O at 2.92 Å.", "The crystal lies 68 meV per atom above another structure of this formula, one built by analogy with a form of PtO₂, in space group Pnnm. That structure has a formation energy of −0.506 eV per atom and 10.3 Å³ per atom, and is listed with 6 atoms in its primitive cell. On its own mesh of k-points, that structure's gap is 0.5 eV in r²SCAN+rVV10 (a full calculation, which looks between those k-points, may find it up to 1 eV narrower, or closed).", "No moments survive from a start with parallel spins.", "The band gap is indirect, from a point near k = (0, 0.1, 1.48) to a point near k = (0, 0.31, 0.97). The least direct gap lies at a point near k = (0, 0.24, 1.06). Here k is in the reciprocal axes of the conventional cell."]}, "run_times": {"relaxation_and_ground_state": ["The learned potential PET-MAD, first guess at the structure, which DFT may not use (3 atoms): 11 s on 4 vCPUs (Intel Xeon).", "r²SCAN+rVV10 single point (3 atoms, 256 k-points, spin-polarised): 7 s on 4 vCPUs (Intel Xeon).", "r²SCAN+rVV10 relaxation, 2 runs (3 atoms): 6 s (256 k-points, 9 steps) and 13 s (864 k-points, 2 steps) on 4 vCPUs.", "r²SCAN+rVV10 single point with band energies, 3 runs (3 atoms, 256 k-points): from 6 s (bands at 33 k-points) to 7 s (bands at 156 k-points) on 4 vCPUs (Intel Xeon), summing to 19 s.", "Together these used 3.7 vCPU-minutes."]}}